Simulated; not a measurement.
{"formula": "Rb2CuVS4", "space_group": "Fddd", "property": "formation and cohesive energy", "units": {"formation energy": "eV per atom", "cohesive energy": "eV per atom"}, "notes": ["The measured volume is a single paper's, mostly at room temperature, and other papers' can differ from it by 1 or 2%.", "These energies are for 0 K, without zero-point motion, and without spin–orbit coupling unless their method names it.", "The starting structure is a measured one from the Crystallography Open Database, with 16 atoms in the primitive cell.", "A method without structure_from relaxed the crystal itself. Its time sums all of its runs on this crystal, with any search of magnetic orders. A method with structure_from starts from that ground state, whose runs its time leaves out, and so does one with relaxed_again_from, which then relaxes the crystal by its own method. Runs on elements and free atoms, which many crystals share, are mostly left out too. Machines differ, so like runs' times can differ severalfold. K-points are counted before symmetry."], "calculated": {"the local density approximation": [{"method": "LDA", "program": "our DFT code", "notes": ["Its PAW files were made for PBE, and in tests two programs' LDA formation energies typically differed by 0.01 eV per atom, and by 0.02 in oxides."], "values": {"formation energy": -1.076}, "volume_above_measured_percent": -9.4, "vCPU_hours": 0.076, "longest_run": "Our DFT code, LDA single point (16 atoms, 160 k-points): 15 s on 4 vCPUs (AMD EPYC)"}], "GGAs": [{"method": "BLYP", "program": "our DFT code", "values": {"formation energy": -1.144}, "volume_above_measured_percent": 13.6, "vCPU_hours": 0.093, "longest_run": "Our DFT code, BLYP single point with band energies (16 atoms, 20 k-points, bands at 14 k-points): 15 s on 4 vCPUs (AMD EPYC)"}, {"method": "PBE", "program": "VASP 6.6.1", "values": {"formation energy": -1.046}, "volume_above_measured_percent": 5.4}, {"method": "PBE", "program": "our DFT code", "values": {"formation energy": -1.051}, "volume_above_measured_percent": 5.4, "vCPU_hours": 0.11, "longest_run": "Our DFT code, PBE single point with band energies (16 atoms, 20 k-points, bands at 64 k-points): 13 s on 16 vCPUs (Intel Xeon)"}, {"method": "PBEsol", "program": "our DFT code", "values": {"formation energy": -1.044}, "volume_above_measured_percent": -3.0, "vCPU_hours": 0.066, "longest_run": "Our DFT code, PBEsol single point (16 atoms, 160 k-points): 16 s on 4 vCPUs (AMD EPYC)"}, {"method": "PBEsol", "program": "VASP 6.6.1", "values": {"formation energy": -1.041}, "volume_above_measured_percent": -2.8}, {"method": "revPBE", "program": "our DFT code", "values": {"formation energy": -1.021}, "volume_above_measured_percent": 13.6, "vCPU_hours": 0.11, "longest_run": "Our DFT code, revPBE single point with band energies (16 atoms, 20 k-points, bands at 22 k-points): 17 s on 4 vCPUs (AMD EPYC)"}, {"method": "RPBE", "program": "our DFT code", "values": {"formation energy": -1.024}, "volume_above_measured_percent": 15.5, "vCPU_hours": 0.22, "longest_run": "Our DFT code, RPBE single point with band energies (16 atoms, 20 k-points, bands at 64 k-points): 34 s on 16 vCPUs (Intel Xeon)"}], "GGAs with dispersion forces": [{"method": "BEEF-vdW", "program": "VASP 6.6.1", "values": {"formation energy": -1.083}, "volume_above_measured_percent": 7.4}, {"method": "optB86b-vdW", "program": "VASP 6.6.1", "values": {"formation energy": -1.105}, "volume_above_measured_percent": -2.4}, {"method": "optB88-vdW", "program": "VASP 6.6.1", "values": {"formation energy": -1.155}, "volume_above_measured_percent": -1.2}, {"method": "PBE+D3", "program": "our DFT code", "values": {"formation energy": -1.035}, "volume_above_measured_percent": -3.1, "vCPU_hours": 0.084, "longest_run": "Our DFT code, PBE+D3 single point with band energies (16 atoms, 20 k-points, bands at 28 k-points): 17 s on 4 vCPUs (AMD EPYC)"}, {"method": "rev-vdW-DF2", "program": "VASP 6.6.1", "values": {"formation energy": -1.096}, "volume_above_measured_percent": -1.9}, {"method": "revPBE+D3", "program": "our DFT code", "values": {"formation energy": -0.991}, "volume_above_measured_percent": -3.4, "vCPU_hours": 0.087, "longest_run": "Our DFT code, revPBE+D3 single point with band energies (16 atoms, 20 k-points, bands at 28 k-points): 18 s on 4 vCPUs (AMD EPYC)"}, {"method": "rVV10", "program": "VASP 6.6.1", "values": {"formation energy": -1.095}, "volume_above_measured_percent": -1.1}, {"method": "vdW-DF-cx", "program": "VASP 6.6.1", "values": {"formation energy": -1.08}, "volume_above_measured_percent": -2.9}, {"method": "vdW-DF2", "program": "VASP 6.6.1", "values": {"formation energy": -1.205}, "volume_above_measured_percent": 7.2}, {"method": "vdW-DF3-opt2", "program": "VASP 6.6.1", "values": {"formation energy": -1.098}, "volume_above_measured_percent": -3.4}], "meta-GGAs": [{"method": "LAK", "program": "VASP 6.6.1", "values": {"formation energy": -1.242}, "volume_above_measured_percent": 2.0, "notes_on_the_results": {"notes": ["Its formation energy is from bcc Rb (space group Im-3m), fcc Cu (space group Fm-3m), bcc V (space group Im-3m, antiferromagnetic in LAK, unlike the real metal) and orthorhombic S₈ (space group Fddd)."]}}, {"method": "MS2", "program": "VASP 6.6.1", "values": {"formation energy": -1.087}, "volume_above_measured_percent": 0.7}, {"method": "revTPSS", "program": "VASP 6.6.1", "notes": ["In our tests this functional took one or more elements, which it isn't run on, to energies that seem too low by over 0.1 eV per atom. A compound could do the same."], "values": {"formation energy": -1.027}, "volume_above_measured_percent": 2.3}, {"method": "r²SCAN", "program": "our DFT code", "values": {"formation energy": -1.217, "cohesive energy": 3.95}, "volume_above_measured_percent": 1.3, "vCPU_hours": 0.15, "longest_run": "Our DFT code, r²SCAN single point with band energies (16 atoms, 20 k-points, bands at 22 k-points): 18 s on 4 vCPUs (AMD EPYC)"}, {"method": "r²SCAN", "program": "VASP 6.6.1", "values": {"formation energy": -1.223, "cohesive energy": 3.94}, "volume_above_measured_percent": 1.3}, {"method": "r²SCAN", "program": "ABINIT 10.8.3", "values": {"formation energy": -1.215}, "volume_above_measured_percent": 2.0}, {"method": "r²SCAN+D3", "program": "our DFT code", "values": {"formation energy": -1.203}, "volume_above_measured_percent": -2.6, "vCPU_hours": 0.17, "longest_run": "Our DFT code, r²SCAN+D3 single point with band energies (16 atoms, 20 k-points, bands at 29 k-points): 15 s on 4 vCPUs (AMD EPYC)"}, {"method": "r²SCAN+D4", "program": "our DFT code", "values": {"formation energy": -1.199}, "volume_above_measured_percent": -0.9, "vCPU_hours": 0.14, "longest_run": "Our DFT code, r²SCAN+D4 single point with band energies (16 atoms, 20 k-points, bands at 28 k-points): 15 s on 4 vCPUs (AMD EPYC)"}, {"method": "r²SCAN+rVV10", "program": "our DFT code", "values": {"formation energy": -1.213, "cohesive energy": 4.09}, "volume_above_measured_percent": -2.5, "vCPU_hours": 0.2, "longest_run": "Our DFT code, r²SCAN+rVV10 single point with band energies (16 atoms, 20 k-points, bands at 29 k-points): 15 s on 16 vCPUs (Intel Xeon)"}], "hybrid functionals": [{"method": "B3LYP", "program": "our DFT code", "values": {}, "volume_above_measured_percent": 10.0, "vCPU_hours": 0.91, "longest_run": "Our DFT code, B3LYP relaxation (16 atoms, 24 k-points, 6 steps): 67 s on 16 vCPUs (AMD EPYC)"}, {"method": "HSE06", "program": "our DFT code", "values": {"formation energy": -1.146}, "volume_above_measured_percent": 3.9, "vCPU_hours": 0.58, "longest_run": "Our DFT code, HSE06 relaxation (16 atoms, 24 k-points, 5 steps): 43 s on 16 vCPUs (AMD EPYC)", "notes_on_the_results": {"notes": ["Its formation energy is from bcc Rb (space group Im-3m), fcc Cu (space group Fm-3m), bcc V (space group Im-3m, ferromagnetic in the lowest state that our search found in HSE06, unlike the real metal; the moments lower it by about 35 meV per atom) and orthorhombic S₈ (space group Fddd)."]}}, {"method": "HSE06+D3", "program": "our DFT code", "values": {"formation energy": -1.136}, "volume_above_measured_percent": -6.7, "vCPU_hours": 0.67, "longest_run": "Our DFT code, HSE06+D3 relaxation (16 atoms, 24 k-points, 5 steps): 70 s on 16 vCPUs (AMD EPYC)", "notes_on_the_results": {"notes": ["Its formation energy is from bcc Rb (space group Im-3m), fcc Cu (space group Fm-3m), bcc V (space group Im-3m, ferromagnetic in the lowest state that our search found in HSE06+D3, unlike the real metal; the moments lower it by about 35 meV per atom) and orthorhombic S₈ (space group Fddd)."]}}, {"method": "HSEsol", "program": "our DFT code", "values": {"formation energy": -1.151}, "volume_above_measured_percent": -2.2, "vCPU_hours": 1.6, "longest_run": "Our DFT code, HSEsol relaxation (16 atoms, 24 k-points, 5 steps): 3.9 min on 16 vCPUs (AMD EPYC)", "notes_on_the_results": {"notes": ["Its formation energy is from bcc Rb (space group Im-3m), fcc Cu (space group Fm-3m), bcc V (space group Im-3m, ferromagnetic in the lowest state that our search found in HSEsol, unlike the real metal) and orthorhombic S₈ (space group Fddd)."]}}, {"method": "PBE0", "program": "our DFT code", "values": {}, "volume_above_measured_percent": 3.6, "vCPU_hours": 0.94, "longest_run": "Our DFT code, PBE0 relaxation (16 atoms, 24 k-points, 5 steps): 78 s on 16 vCPUs (AMD EPYC)"}, {"method": "r²SCAN0", "program": "our DFT code", "values": {}, "volume_above_measured_percent": 1.2, "vCPU_hours": 0.9, "longest_run": "Our DFT code, r²SCAN0 relaxation (16 atoms, 24 k-points, 4 steps): 60 s on 16 vCPUs (AMD EPYC)"}, {"method": "r²SCANh", "program": "our DFT code", "values": {}, "volume_above_measured_percent": 1.2, "vCPU_hours": 0.62, "longest_run": "Our DFT code, r²SCANh relaxation (16 atoms, 24 k-points, 4 steps): 43 s on 16 vCPUs (AMD EPYC)"}]}, "without_a_value": [{"methods": ["AM05 in VASP"], "why": "It ran, and gave no value of this that we count. Its report says: Elemental S couldn't be calculated in AM05, so there is no formation energy."}, {"methods": ["PBE+U in our DFT code"], "why": "It ran, and gave no value of this that we count."}, {"methods": ["SCAN in VASP"], "why": "Our set-up doesn't run it."}, {"methods": ["r²SCAN-L in VASP"], "why": "Our set-up doesn't run it."}, {"methods": ["OFR2 in VASP"], "why": "Our set-up doesn't run it."}]}